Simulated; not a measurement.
{"material": "amorphous Dy₀.₈Si₀.₂O₁.₆ on SiGe", "family": "amorphous insulators on silicon, germanium and other cubic channels", "design": {"channel": "SiGe", "host": "Dy", "guest": "Si", "share": 0.2, "nitrogen": 0}, "what": "one periodic stack of amorphous Dy₀.₈Si₀.₂O₁.₆ and SiGe(001), with two interfaces", "formula": "Dy36Ge44O88Si53", "method": "A stack is periodic, with two abrupt interfaces on SiGe(001), and has no native oxide, interlayer, hydrogen or fixed charge. The insulator has just enough extra anions to take the electrons of the faces' cut bonds. The channel is an unstrained, ordered cell of eight atoms, and not a random alloy. The insulator was melted and quenched between the faces by the learned potential PET-MAD, with every mass set to 25 u, under restraints that keep the channel whole, its back bonds free of anions, the anions apart and the film unpolarised. Then r²SCAN relaxed it for up to about eight steps at one k-point, with the channel's inner planes held, and lined up the two sides by the potentials at their atoms. The insulator's edges are medians over 6 cells of the glass alone, which PET-MAD quenched and r²SCAN relaxed. They are from PBE0 with 1/ε∞ of exact exchange, in one snapshot of PET-MAD's zero-point and 300 K vibrations. The channel's edges are HSE06's at r²SCAN's lattice, with the valence edge raised as spin–orbit coupling raises r²SCAN's. The code is our DFT code, but for the channel's lattice and spin–orbit shift and the glass's ε∞, which are VASP's.", "check_against_measurements": {"summary": "This method failed its check, against internal photoemission from one group on 12 channels and photoemission from seven groups on silicon. Between channels, a change in the insulator's conduction edge over the channel's valence edge was 0.68 eV off (root mean square), where 0.5 was allowed and predicting no change gives 0.70. A change of insulator was 0.69 eV off for electrons, against 0.64, and 0.87 for holes, against 0.92. Without silica, both were about twice as far off as predicting no change. Against internal photoemission, the conduction edges of insulators other than silica lay 0.5 eV too low on silicon, on average, and 0.5 eV too high on germanium. Barriers for holes were 0.7 eV too high on average, and Al₂O₃'s and HfO₂'s on silicon 0.9 to 2.3 eV too high. Nine of the alloy channels weren't compared, SiGe among them. The channel's gap, which the barrier for electrons subtracts, is unchecked, as are the density, the permittivity and the bonds.", "properties": {}}, "known_limit": "Where our DFT code holds a lanthanide's 4f shell in the core, it uses pslibrary's PAW files with an added f projector. That projector was set by agreement with VASP, so a repeat in VASP isn't wholly independent.", "caveats": ["The potential feels no long-range field, and it sets where the ions near the interface end up, and so the interface's dipole. Melting eight pairs again in r²SCAN moved their mean barriers by up to 0.7 eV, and the standard errors leave that out.", "A stack has a gap if r²SCAN gives it over 0.3 eV at its one k-point. The others are averaged in, and the mean is unsound if they are the majority.", "The learned potential treated Dy as Y. DFT has Dy with its 4f shell in the core, so the edges leave out any 4f levels.", "By our own rule, a cell is partly crystallised if its cations' strongest Bragg peak is over half a perfect crystal's. Glassy ones have 0.15 to 0.4 of it, and some lie between.", "The hybrid's gaps of these glasses can miss those of real films by about 2 eV either way. Silica's is 9.9 eV against a measured 8.9 (Afanas'ev and Stesmans, 2000)."], "this_stack": {"electron_barrier_ev": 1.777, "hole_barrier_ev": 3.464, "r2scan_gap_at_one_k_point_ev": 1.001}, "mean_of_all_stacks": {"electron_barrier_ev": 2.216, "hole_barrier_ev": 3.025, "percent_with_a_gap": 90.0}, "partly_crystallised": false, "strongest_bragg_peak_of_the_cations": 0.256, "mean_atom_of_the_channel_faces": {"bonds_to_insulator_anions": 2.0, "bonds_to_insulator_cations": 0.0, "bonds_along_the_face": 0.0, "share_with_under_four_bonds": 0.0}, "largest_force_left_ev_angstrom": 0.185, "quench_ps": 13.8, "structure_from_learned_potential": {"lattice_angstrom": [[11.106, 0.0, 0.0], [0.0, 11.106, 0.0], [0.0, 0.0, 31.544]], "sites_fractional": [["Si", 0.0071, 0.0227, 0.436], ["Ge", 0.2181, 0.2378, 0.4389], ["Si", 0.0231, 0.5294, 0.452], ["Ge", 0.2221, 0.7565, 0.4426], ["Si", 0.538, 0.0169, 0.438], ["Ge", 0.7461, 0.2368, 0.4375], ["Si", 0.5121, 0.5077, 0.4529], ["Ge", 0.726, 0.7184, 0.4417], ["Si", 0.1105, 0.3864, 0.3988], ["Ge", 0.3808, 0.1247, 0.4001], ["Si", 0.1141, 0.8823, 0.3938], ["Ge", 0.3768, 0.6249, 0.405], ["Si", 0.6122, 0.3768, 0.4009], ["Ge", 0.8786, 0.1286, 0.3908], ["Si", 0.6255, 0.8694, 0.3948], ["Ge", 0.8816, 0.6158, 0.4006], ["Si", 0.0046, 0.2567, 0.3513], ["Ge", 0.2503, 0.002, 0.353], ["Si", 0.9971, 0.7472, 0.3531], ["Ge", 0.2484, 0.5045, 0.3558], ["Si", 0.5008, 0.2512, 0.3539], ["Ge", 0.7479, 0.9975, 0.3509], ["Si", 0.4975, 0.7444, 0.3543], ["Ge", 0.7455, 0.4971, 0.3551], ["Si", 0.1223, 0.125, 0.3081], ["Ge", 0.3778, 0.375, 0.3081], ["Si", 0.1223, 0.625, 0.3081], ["Ge", 0.3778, 0.875, 0.3081], ["Si", 0.6223, 0.125, 0.3081], ["Ge", 0.8778, 0.375, 0.3081], ["Si", 0.6223, 0.625, 0.3081], ["Ge", 0.8778, 0.875, 0.3081], ["Si", 0.0027, 0.0, 0.2641], ["Ge", 0.2472, 0.25, 0.2641], ["Si", 0.0027, 0.5, 0.2641], ["Ge", 0.2472, 0.75, 0.2641], ["Si", 0.5027, 0.0, 0.2641], ["Ge", 0.7472, 0.25, 0.2641], ["Si", 0.5027, 0.5, 0.2641], ["Ge", 0.7472, 0.75, 0.2641], ["Si", 0.1223, 0.375, 0.2201], ["Ge", 0.3778, 0.125, 0.2201], ["Si", 0.1223, 0.875, 0.2201], ["Ge", 0.3778, 0.625, 0.2201], ["Si", 0.6223, 0.375, 0.2201], ["Ge", 0.8778, 0.125, 0.2201], ["Si", 0.6223, 0.875, 0.2201], ["Ge", 0.8778, 0.625, 0.2201], ["Si", 0.0027, 0.25, 0.176], ["Ge", 0.2472, 0.0, 0.176], ["Si", 0.0027, 0.75, 0.176], ["Ge", 0.2472, 0.5, 0.176], ["Si", 0.5027, 0.25, 0.176], ["Ge", 0.7472, 0.0, 0.176], ["Si", 0.5027, 0.75, 0.176], ["Ge", 0.7472, 0.5, 0.176], ["Si", 0.1223, 0.125, 0.132], ["Ge", 0.3778, 0.375, 0.132], ["Si", 0.1223, 0.625, 0.132], ["Ge", 0.3778, 0.875, 0.132], ["Si", 0.6223, 0.125, 0.132], ["Ge", 0.8778, 0.375, 0.132], ["Si", 0.6223, 0.625, 0.132], ["Ge", 0.8778, 0.875, 0.132], ["Si", 0.012, 0.9913, 0.0884], ["Ge", 0.2496, 0.2467, 0.086], ["Si", 0.0062, 0.4946, 0.0879], ["Ge", 0.2537, 0.7475, 0.0865], ["Si", 0.5042, 0.9977, 0.0866], ["Ge", 0.7515, 0.2473, 0.0869], ["Si", 0.5092, 0.4963, 0.0899], ["Ge", 0.7498, 0.7498, 0.0875], ["Si", 0.1214, 0.3723, 0.0413], ["Ge", 0.389, 0.1268, 0.0407], ["Si", 0.1301, 0.8703, 0.0408], ["Ge", 0.4005, 0.6292, 0.0464], ["Si", 0.6186, 0.3697, 0.0438], ["Ge", 0.8934, 0.1206, 0.0471], ["Si", 0.6278, 0.8763, 0.0425], ["Ge", 0.8828, 0.62, 0.046], ["Si", 0.0187, 0.2234, 0.9983], ["Ge", 0.2411, 0.0206, 0.9967], ["Si", 0.0024, 0.74, 0.0011], ["Ge", 0.2835, 0.4848, 0.0077], ["Si", 0.4885, 0.2695, 0.9945], ["Ge", 0.7432, 0.0264, 0.0029], ["Si", 0.5383, 0.7296, 0.9983], ["Ge", 0.7346, 0.5118, 0.003], ["O", 0.9751, 0.4875, 0.4978], ["O", 0.0099, 0.1578, 0.749], ["Si", 0.5602, 0.3277, 0.6343], ["Dy", 0.5151, 0.5125, 0.8299], ["O", 0.4607, 0.0978, 0.7368], ["O", 0.1339, 0.5696, 0.6429], ["O", 0.5032, 0.9315, 0.6467], ["O", 0.5254, 0.6416, 0.7688], ["Dy", 0.4262, 0.1253, 0.8963], ["O", 0.3354, 0.7975, 0.7711], ["O", 0.7954, 0.9845, 0.8482], ["O", 0.7742, 0.6433, 0.7237], ["Dy", 0.3414, 0.8204, 0.9135], ["O", 0.7547, 0.9459, 0.7146], ["Dy", 0.0252, 0.3667, 0.7372], ["O", 0.0982, 0.1282, 0.4565], ["O", 0.7939, 0.7779, 0.8052], ["O", 0.8303, 0.4309, 0.7704], ["O", 0.7104, 0.3126, 0.633], ["O", 0.592, 0.667, 0.8661], ["O", 0.9078, 0.8266, 0.9766], ["O", 0.5893, 0.9054, 0.5598], ["O", 0.9083, 0.304, 0.5717], ["O", 0.0625, 0.7153, 0.8077], ["O", 0.2237, 0.1093, 0.7797], ["Dy", 0.6117, 0.0603, 0.6886], ["O", 0.6357, 0.1261, 0.8832], ["Dy", 0.39, 0.8837, 0.5314], ["O", 0.7839, 0.996, 0.9473], ["O", 0.5395, 0.34, 0.5822], ["O", 0.3879, 0.6999, 0.5495], ["Dy", 0.5224, 0.572, 0.5716], ["O", 0.122, 0.127, 0.9789], ["O", 0.6418, 0.6348, 0.9818], ["O", 0.0609, 0.7212, 0.5582], ["O", 0.5579, 0.4, 0.7755], ["O", 0.2611, 0.0907, 0.6353], ["O", 0.1967, 0.6919, 0.8956], ["Dy", 0.5647, 0.0828, 0.5891], ["Dy", 0.8946, 0.6176, 0.7817], ["O", 0.8484, 0.88, 0.5599], ["Dy", 0.0301, 0.2632, 0.5208], ["O", 0.2957, 0.9892, 0.9441], ["O", 0.2291, 0.8465, 0.4895], ["Dy", 0.8709, 0.6532, 0.547], ["O", 0.9966, 0.9901, 0.6366], ["Si", 0.7576, 0.121, 0.8547], ["O", 0.4311, 0.9319, 0.8669], ["Dy", 0.048, 0.9051, 0.5307], ["O", 0.2009, 0.9622, 0.7072], ["Dy", 0.2868, 0.4793, 0.6701], ["Si", 0.1554, 0.5915, 0.9315], ["O", 0.775, 0.7611, 0.4927], ["Dy", 0.7383, 0.3391, 0.5458], ["O", 0.2362, 0.1948, 0.8854], ["Dy", 0.6756, 0.7997, 0.7497], ["O", 0.8209, 0.2819, 0.4838], ["O", 0.7483, 0.1927, 0.8102], ["Si", 0.46, 0.7921, 0.6514], ["Dy", 0.221, 0.6412, 0.5839], ["O", 0.5151, 0.4379, 0.6638], ["O", 0.6827, 0.4205, 0.8657], ["Dy", 0.3551, 0.3272, 0.5435], ["O", 0.4848, 0.7701, 0.7038], ["Dy", 0.6397, 0.8558, 0.8546], ["Si", 0.4119, 0.6991, 0.7431], ["Dy", 0.7251, 0.2602, 0.9338], ["O", 0.6496, 0.1056, 0.4546], ["Dy", 0.7347, 0.9582, 0.5109], ["O", 0.3337, 0.4762, 0.5904], ["O", 0.8105, 0.79, 0.8999], ["Dy", 0.2539, 0.2787, 0.8252], ["Dy", 0.5771, 0.2152, 0.7795], ["O", 0.6124, 0.6125, 0.4593], ["Dy", 0.9558, 0.8752, 0.836], ["O", 0.5052, 0.1979, 0.6482], ["O", 0.2099, 0.3279, 0.7055], ["O", 0.8602, 0.4165, 0.6869], ["O", 0.4757, 0.787, 0.9576], ["O", 0.5759, 0.9195, 0.7932], ["O", 0.0392, 0.569, 0.7349], ["Dy", 0.9438, 0.9992, 0.7027], ["O", 0.7681, 0.4532, 0.9518], ["O", 0.7187, 0.0288, 0.6307], ["Dy", 0.7189, 0.8357, 0.6118], ["O", 0.1909, 0.2275, 0.5698], ["O", 0.9914, 0.9416, 0.9067], ["Dy", 0.8576, 0.3618, 0.8326], ["O", 0.6922, 0.2557, 0.712], ["O", 0.0448, 0.0786, 0.8338], ["O", 0.321, 0.7637, 0.6376], ["O", 0.372, 0.3602, 0.9933], ["O", 0.7074, 0.5357, 0.5524], ["O", 0.9981, 0.0872, 0.5437], ["Dy", 0.8843, 0.1131, 0.5987], ["Dy", 0.3949, 0.9802, 0.7952], ["Si", 0.2543, 0.1027, 0.584], ["O", 0.3862, 0.1148, 0.559], ["O", 0.9022, 0.5486, 0.8494], ["O", 0.3198, 0.4663, 0.8338], ["O", 0.9334, 0.9531, 0.4726], ["Dy", 0.1425, 0.7625, 0.7439], ["O", 0.5041, 0.9446, 0.4802], ["Dy", 0.6731, 0.4733, 0.7259], ["O", 0.8913, 0.1835, 0.6699], ["Si", 0.7963, 0.289, 0.6755], ["O", 0.2161, 0.9627, 0.5703], ["O", 0.0725, 0.3726, 0.808], ["Si", 0.0793, 0.0743, 0.7836], ["Dy", 0.1313, 0.5496, 0.8421], ["O", 0.472, 0.451, 0.4984], ["O", 0.512, 0.2529, 0.9435], ["O", 0.8592, 0.2016, 0.881], ["O", 0.0987, 0.4824, 0.9056], ["Dy", 0.0532, 0.1359, 0.9046], ["O", 0.9431, 0.2476, 0.9556], ["O", 0.1219, 0.6359, 0.4589], ["Dy", 0.9502, 0.6195, 0.6694], ["O", 0.6666, 0.1622, 0.9913], ["O", 0.7133, 0.1332, 0.5504], ["O", 0.0366, 0.9358, 0.7713], ["Dy", 0.7551, 0.5854, 0.8962], ["O", 0.4316, 0.1748, 0.8264], ["Si", 0.8734, 0.888, 0.9313], ["Dy", 0.2849, 0.1373, 0.7033], ["O", 0.5546, 0.7066, 0.6256], ["O", 0.2305, 0.3038, 0.4898], ["O", 0.0235, 0.7963, 0.6903], ["O", 0.0638, 0.6536, 0.9659], ["O", 0.8396, 0.6793, 0.6162], ["O", 0.3102, 0.6143, 0.7222], ["Dy", 0.1649, 0.904, 0.6444], ["O", 0.2765, 0.5616, 0.9579]]}, "structure_after_r2scan": {"lattice_angstrom": [[11.106, 0.0, 0.0], [0.0, 11.106, 0.0], [0.0, 0.0, 31.544]], "sites_fractional": [["Si", 0.0041, 0.0243, 0.4345], ["Ge", 0.2154, 0.2382, 0.4376], ["Si", 0.0266, 0.5249, 0.4475], ["Ge", 0.2183, 0.7568, 0.4423], ["Si", 0.5333, 0.0164, 0.4367], ["Ge", 0.7391, 0.2387, 0.435], ["Si", 0.5119, 0.5089, 0.4493], ["Ge", 0.7223, 0.724, 0.4414], ["Si", 0.1131, 0.3843, 0.396], ["Ge", 0.3772, 0.1256, 0.4001], ["Si", 0.1126, 0.882, 0.3936], ["Ge", 0.3748, 0.6293, 0.4049], ["Si", 0.6092, 0.3771, 0.3987], ["Ge", 0.8753, 0.1313, 0.3901], ["Si", 0.6222, 0.8697, 0.394], ["Ge", 0.8794, 0.6205, 0.401], ["Si", 0.0037, 0.2559, 0.3501], ["Ge", 0.2493, 0.0007, 0.3526], ["Si", 0.9963, 0.7474, 0.3526], ["Ge", 0.2503, 0.5049, 0.3546], ["Si", 0.4983, 0.2498, 0.353], ["Ge", 0.7467, 0.9966, 0.3505], ["Si", 0.4965, 0.7447, 0.3534], ["Ge", 0.7461, 0.4978, 0.3546], ["Si", 0.1223, 0.125, 0.3081], ["Ge", 0.3778, 0.375, 0.3081], ["Si", 0.1223, 0.625, 0.3081], ["Ge", 0.3778, 0.875, 0.3081], ["Si", 0.6223, 0.125, 0.3081], ["Ge", 0.8778, 0.375, 0.3081], ["Si", 0.6223, 0.625, 0.3081], ["Ge", 0.8778, 0.875, 0.3081], ["Si", 0.0027, 0.0, 0.2641], ["Ge", 0.2472, 0.25, 0.2641], ["Si", 0.0027, 0.5, 0.2641], ["Ge", 0.2472, 0.75, 0.2641], ["Si", 0.5027, 0.0, 0.2641], ["Ge", 0.7472, 0.25, 0.2641], ["Si", 0.5027, 0.5, 0.2641], ["Ge", 0.7472, 0.75, 0.2641], ["Si", 0.1223, 0.375, 0.2201], ["Ge", 0.3778, 0.125, 0.2201], ["Si", 0.1223, 0.875, 0.2201], ["Ge", 0.3778, 0.625, 0.2201], ["Si", 0.6223, 0.375, 0.2201], ["Ge", 0.8778, 0.125, 0.2201], ["Si", 0.6223, 0.875, 0.2201], ["Ge", 0.8778, 0.625, 0.2201], ["Si", 0.0027, 0.25, 0.176], ["Ge", 0.2472, 0.0, 0.176], ["Si", 0.0027, 0.75, 0.176], ["Ge", 0.2472, 0.5, 0.176], ["Si", 0.5027, 0.25, 0.176], ["Ge", 0.7472, 0.0, 0.176], ["Si", 0.5027, 0.75, 0.176], ["Ge", 0.7472, 0.5, 0.176], ["Si", 0.1223, 0.125, 0.132], ["Ge", 0.3778, 0.375, 0.132], ["Si", 0.1223, 0.625, 0.132], ["Ge", 0.3778, 0.875, 0.132], ["Si", 0.6223, 0.125, 0.132], ["Ge", 0.8778, 0.375, 0.132], ["Si", 0.6223, 0.625, 0.132], ["Ge", 0.8778, 0.875, 0.132], ["Si", 0.0128, 0.9915, 0.089], ["Ge", 0.247, 0.2472, 0.0859], ["Si", 0.0025, 0.4965, 0.0868], ["Ge", 0.2512, 0.7493, 0.0861], ["Si", 0.5018, 0.9984, 0.0866], ["Ge", 0.7498, 0.2492, 0.0872], ["Si", 0.5072, 0.4979, 0.0897], ["Ge", 0.7509, 0.7468, 0.0876], ["Si", 0.1178, 0.3714, 0.0405], ["Ge", 0.3812, 0.1238, 0.0401], ["Si", 0.126, 0.8717, 0.0392], ["Ge", 0.395, 0.628, 0.0458], ["Si", 0.6144, 0.3694, 0.0431], ["Ge", 0.8943, 0.1209, 0.0485], ["Si", 0.6258, 0.8721, 0.044], ["Ge", 0.8778, 0.618, 0.0419], ["Si", 0.0169, 0.2202, 0.9983], ["Ge", 0.2396, 0.0167, 0.9922], ["Si", 0.993, 0.7493, 0.9989], ["Ge", 0.2772, 0.4851, 0.0068], ["Si", 0.4764, 0.2711, 0.9963], ["Ge", 0.7417, 0.0233, 0.0073], ["Si", 0.5331, 0.7313, 0.999], ["Ge", 0.724, 0.5091, 0.9985], ["O", 0.9826, 0.4701, 0.4917], ["O", 0.9846, 0.1777, 0.7511], ["Si", 0.5534, 0.3477, 0.6317], ["Dy", 0.4843, 0.5474, 0.8245], ["O", 0.4378, 0.1282, 0.7352], ["O", 0.1196, 0.591, 0.642], ["O", 0.4811, 0.9638, 0.6457], ["O", 0.4983, 0.6806, 0.7693], ["Dy", 0.4076, 0.1339, 0.8964], ["O", 0.3078, 0.8324, 0.7666], ["O", 0.7811, 0.0089, 0.84], ["O", 0.7578, 0.6591, 0.7236], ["Dy", 0.3637, 0.8126, 0.9063], ["O", 0.7377, 0.9474, 0.7036], ["Dy", 0.0028, 0.3832, 0.7391], ["O", 0.0956, 0.1289, 0.4557], ["O", 0.767, 0.7958, 0.8035], ["O", 0.8138, 0.4478, 0.7707], ["O", 0.7029, 0.3262, 0.6314], ["O", 0.5386, 0.7065, 0.8695], ["O", 0.8932, 0.8298, 0.9735], ["O", 0.5782, 0.9277, 0.5619], ["O", 0.8956, 0.322, 0.5676], ["O", 0.0394, 0.732, 0.8082], ["O", 0.2045, 0.1304, 0.7777], ["Dy", 0.5938, 0.0823, 0.6886], ["O", 0.6235, 0.1294, 0.8835], ["Dy", 0.3832, 0.8943, 0.5315], ["O", 0.7743, 0.0118, 0.9491], ["O", 0.5306, 0.3555, 0.58], ["O", 0.3864, 0.712, 0.5525], ["Dy", 0.5173, 0.5888, 0.5815], ["O", 0.1178, 0.1256, 0.9761], ["O", 0.6332, 0.6369, 0.978], ["O", 0.0458, 0.7357, 0.5591], ["O", 0.5325, 0.4318, 0.769], ["O", 0.2464, 0.1111, 0.6315], ["O", 0.2033, 0.6994, 0.8937], ["Dy", 0.5506, 0.1079, 0.5877], ["Dy", 0.8711, 0.6353, 0.7831], ["O", 0.8312, 0.8897, 0.5604], ["Dy", 0.02, 0.2746, 0.5167], ["O", 0.2982, 0.9889, 0.9396], ["O", 0.2256, 0.8442, 0.4901], ["Dy", 0.8492, 0.6835, 0.551], ["O", 0.9673, 0.9955, 0.6324], ["Si", 0.74, 0.1409, 0.8526], ["O", 0.4234, 0.9534, 0.8619], ["Dy", 0.0357, 0.9186, 0.5296], ["O", 0.1498, 0.0127, 0.7007], ["Dy", 0.2671, 0.5006, 0.6688], ["Si", 0.1538, 0.6049, 0.9303], ["O", 0.7599, 0.7744, 0.4927], ["Dy", 0.7265, 0.3582, 0.5409], ["O", 0.2198, 0.2064, 0.8852], ["Dy", 0.6569, 0.8181, 0.7457], ["O", 0.809, 0.2882, 0.4815], ["O", 0.7174, 0.2247, 0.8117], ["Si", 0.4439, 0.8231, 0.65], ["Dy", 0.2118, 0.6601, 0.5827], ["O", 0.5205, 0.4697, 0.6573], ["O", 0.6472, 0.4696, 0.8551], ["Dy", 0.3458, 0.3474, 0.5409], ["O", 0.4641, 0.8016, 0.7025], ["Dy", 0.6228, 0.8842, 0.8488], ["Si", 0.3882, 0.7325, 0.7409], ["Dy", 0.7179, 0.2404, 0.9398], ["O", 0.6459, 0.1053, 0.4527], ["Dy", 0.7163, 0.9703, 0.5113], ["O", 0.3204, 0.4925, 0.5928], ["O", 0.7791, 0.8128, 0.8981], ["Dy", 0.2325, 0.2942, 0.8256], ["Dy", 0.5511, 0.2472, 0.778], ["O", 0.6175, 0.6075, 0.4574], ["Dy", 0.9383, 0.8944, 0.8345], ["O", 0.4901, 0.2253, 0.6485], ["O", 0.1871, 0.3515, 0.7039], ["O", 0.8478, 0.4318, 0.6867], ["O", 0.4681, 0.7974, 0.9607], ["O", 0.5622, 0.9519, 0.7863], ["O", 0.0195, 0.5887, 0.7362], ["Dy", 0.934, 0.0177, 0.6999], ["O", 0.7424, 0.4488, 0.9459], ["O", 0.7004, 0.0645, 0.6304], ["Dy", 0.714, 0.8684, 0.6174], ["O", 0.1757, 0.2459, 0.5664], ["O", 0.9699, 0.9524, 0.9041], ["Dy", 0.8297, 0.3889, 0.8349], ["O", 0.6829, 0.27, 0.7106], ["O", 0.0328, 0.0898, 0.8333], ["O", 0.3065, 0.7895, 0.6355], ["O", 0.3625, 0.3614, 0.9889], ["O", 0.6944, 0.5537, 0.5551], ["O", 0.9799, 0.0984, 0.5419], ["Dy", 0.8676, 0.138, 0.5957], ["Dy", 0.3791, 0.0094, 0.7928], ["Si", 0.2418, 0.1224, 0.5802], ["O", 0.3735, 0.1367, 0.5559], ["O", 0.8738, 0.5731, 0.8518], ["O", 0.296, 0.4829, 0.8306], ["O", 0.9299, 0.9555, 0.4711], ["Dy", 0.1185, 0.7724, 0.7444], ["O", 0.5025, 0.9472, 0.4804], ["Dy", 0.6641, 0.4888, 0.7219], ["O", 0.8869, 0.2018, 0.6682], ["Si", 0.7874, 0.3028, 0.6742], ["O", 0.2041, 0.9812, 0.5672], ["O", 0.0494, 0.3919, 0.8094], ["Si", 0.0613, 0.0909, 0.7824], ["Dy", 0.1108, 0.5655, 0.8419], ["O", 0.4682, 0.4459, 0.4933], ["O", 0.5088, 0.2405, 0.9466], ["O", 0.8425, 0.2173, 0.8798], ["O", 0.0864, 0.5004, 0.9049], ["Dy", 0.0374, 0.1448, 0.9035], ["O", 0.9339, 0.246, 0.9569], ["O", 0.1233, 0.6319, 0.4575], ["Dy", 0.9376, 0.6374, 0.6693], ["O", 0.6642, 0.1599, 0.9991], ["O", 0.7013, 0.1518, 0.5487], ["O", 0.0195, 0.9517, 0.7699], ["Dy", 0.7135, 0.6072, 0.8972], ["O", 0.4133, 0.1984, 0.8258], ["Si", 0.8541, 0.8996, 0.9302], ["Dy", 0.2642, 0.1664, 0.699], ["O", 0.5464, 0.7395, 0.6279], ["O", 0.2261, 0.3094, 0.4874], ["O", 0.0128, 0.8123, 0.6889], ["O", 0.0644, 0.6746, 0.963], ["O", 0.8217, 0.7024, 0.6195], ["O", 0.2905, 0.6412, 0.7207], ["Dy", 0.1438, 0.9278, 0.6406], ["O", 0.2703, 0.5641, 0.9571]]}, "definitions": "The barrier for holes is the channel's valence edge less the insulator's, and that for electrons is the insulator's conduction edge less the channel's. By our own rule, the glass's valence edge passes over one filled level for every 20 anions, which in oxides usually puts it 0.2 to 0.7 eV under the highest, and with nitrogen can put it further. Its conduction edge passes over up to as many empty levels that are spread over fewer than ten atoms.", "run_times": ["r²SCAN and HSE06 on the channel's crystal in our DFT code (8 atoms): 40 s on 16 vCPUs (AMD EPYC).", "melt, quench and vibrations of the glass with PET-MAD, 6 runs (104 atoms): 2,718 to 3,386 s each on 4 vCPUs (AMD EPYC).", "r²SCAN relaxation of the glass in our DFT code, 6 runs (104 atoms): 102 to 587 s each on 16 vCPUs (AMD EPYC, Intel Xeon).", "levels of the glass in our DFT code, once with HSE06 and twice with dielectric-dependent PBE0, 6 runs (104 atoms): 257 to 673 s each on 16 vCPUs (AMD EPYC, Intel Xeon).", "melt and quench of the insulator on the channel with PET-MAD, 10 runs (221 atoms): 556 to 2,001 s each on 16 vCPUs (AMD EPYC, Intel Xeon).", "r²SCAN relaxation of the stack in our DFT code, 10 runs (221 atoms): 196 to 421 s each on 16 vCPUs (AMD EPYC, Intel Xeon)."]}